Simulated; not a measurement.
{"formula": "TlSb(SO4)2", "space_group": "P-3", "property": "refractive index and optical absorption", "method": {"name": "r²SCAN by independent particles, moved to HSE06's gap, without excitons, local fields, phonons or spin–orbit coupling", "program": "dft", "known_error": "In our tests on 54 crystals with direct gaps over 1.2 eV, it missed the refractive index measured below the gap by 3% on average, while Abbe numbers were about a quarter too high, and absorption near the edge was often only half the measured."}, "notes": ["The onsets share the error of HSE06's gap. In our tests on 56 compounds of Tl, Pb or Bi, HSE06 without spin–orbit coupling missed the measured gap by 0.5 eV on average, and was usually too wide.", "The remaining notes are on the crystal's structure and ground state.", "The gap in r²SCAN is typically 20 to 30% too narrow, by our tests.", "With spin–orbit coupling a gap in r²SCAN is usually too narrow, so it needn't be nearer the real one than the gap without."], "caution": "Some of these results are doubtful; see the notes after them.", "values": {"refractive_index_at_long_wavelengths": 1.83, "electronic_permittivity": 3.35, "refractive_index_at_589_nm": 1.87, "refractive_index_at_589_nm_by_polarisation": {"across c": 1.86, "along c": 1.89}, "birefringence_at_long_wavelengths": 0.031, "birefringence_at_589_nm": 0.03, "abbe_number": 30, "onset_of_direct_absorption_at_1_per_μm_eV": 5.3, "onset_above_band_gap_eV": 0.03, "onset_of_direct_absorption_at_10_per_μm_eV": 5.35, "direct_absorption_at_589_nm_per_μm": 0, "efficiency_of_an_ideal_solar_cell_0.5_μm_thick_by_direct_absorption_percent": 0.0}, "structure": {"cell": {"a": 5.033, "c": 8.59}, "sites": [["Tl", "1a", 0, 0, 0], ["Sb", "1b", 0, 0, 0.5], ["S", "2d", "1/3", "2/3", 0.2735], ["O", "2d", "1/3", "2/3", 0.1043], ["O", "6g", 0.0611, 0.3822, 0.334]], "relaxed_in": "r²SCAN", "starting_structure": "a calculated one, made by putting other elements into a structure from the Materials Project or the Crystallography Open Database and relaxing it with the learned potential PET-OMat"}, "ground_state": {"method": "r²SCAN", "program": "dft", "energy_above_hull_meV_per_atom": 34, "magnetic_order": "none"}, "notes_on_the_results": {"notes": ["Every transition is moved up by 0.87 eV, which makes the least direct gap 5.30 eV, as in HSE06. The band gap in HSE06 is 5.28 eV, and without phonons nothing is absorbed between the two.", "The transition across r²SCAN's least direct gap, at M, is allowed: its Kane energy 2|p|²/m is 1.40 eV, as a mean over polarisations (1.9 across c and 0.46 along c).", "Up to 12 eV, the mean ε₂, smoothed by 0.1 eV, has peaks of 6.4 at 5.6 eV, 3.7 at 6.6 eV, 3.9 at 7.8 eV and 6.2 at 8.6 eV.", "Spin–orbit coupling, which is left out, narrows the least direct gap by 0.30 eV, and may move the onsets by as much.", "The remaining notes are on the crystal's structure and ground state.", "The crystal lies 34 meV per atom above another structure of this formula, one built by analogy with a form of TlBiS₂O₈, in space group C2/c."]}, "run_times": {"this_property": ["HSE06 single point with band energies (12 atoms, 36 k-points, bands at 4 k-points): 25 s on 16 vCPUs (Intel Xeon).", "r²SCAN single point with independent-particle optics (12 atoms, 150 k-points, 75-point k-mesh for the optics, 84 bands, k·p interpolation between the k-points): 54 s on 4 vCPUs (Intel Xeon).", "r²SCAN single point with independent-particle optics (12 atoms, 150 k-points, 1 k-point for the optics, 23 empty bands): 23 s on 4 vCPUs (Intel Xeon).", "Together these used 12 vCPU-minutes."]}}